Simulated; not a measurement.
{"formula": "CaMg3O4", "space_group": "Cmmm", "property": "lattice thermal conductivity", "of": {"temperature_K": 300}, "method": {"name": "the phonons' Boltzmann equation with three-phonon, four-phonon and isotope scattering, and wave-like tunnelling between branches, on forces from r²SCAN", "program": "The DFT code, phono3py 4.13 and FourPhonon 1.3, with our own scripts for the force constants", "known_error": "In our test of r²SCAN near 300 K on 44 crystals that are bonded in three dimensions, it lay typically 13% above single crystals' measured values and 50% above polycrystals', and one in ten was off by a factor of 2."}, "notes": ["Ca and Mg are ordered here on sites with like surroundings, over which a real sample may mix them at random. The conductivity is the ordered model's. Scattering by disorder is left out, so the disordered alloy's may be several times lower, above all where it mixes unlike masses.", "The conductivity is a mean over directions, for the perfect lattice as it is at 0 K, whether or not that survives to this temperature.", "The force constants were fitted to the forces in 140 randomly displaced supercells, with Born charges found by perturbation theory with r²SCAN.", "The strongest bonds set the cubic forces' share, which says little of a loosely held atom.", "The carriers' medians are weighted by the heat that each mode carries, and that of the free path needn't be the product of the other two. These medians follow whichever modes still carry the heat, so more scattering can raise them.", "Branches are counted from the lowest at each wavevector.", "The phonons' mesh has 1,530 wavevectors, and a listed mode's share of the heat is that of all its equivalent wavevectors together. The modes nearest Γ also stand for the longer waves that the mesh misses, so their shares, and those of the lowest frequencies, depend on the mesh.", "Tunnelling between branches is in the conductivity, and is left out of the shares of the heat and of the medians.", "An element's sites are numbered in the order in which the structure lists them.", "Wavevectors q are in the reciprocal axes of the conventional cell.", "The remaining notes are on the crystal's structure and ground state.", "The gap in r²SCAN is typically 20 to 30% too narrow, by our tests."], "structure": {"cell": {"a": 6.194, "b": 8.747, "c": 3.089}, "sites": [["Ca", "2a", 0, 0, 0], ["Mg", "2b", 0.5, 0, 0], ["Mg", "4f", 0.25, 0.25, 0.5], ["O", "4h", 0.268, 0, 0.5], ["O", "4i", 0, 0.2588, 0]], "relaxed_in": "r²SCAN", "starting_structure": "a calculated one from the Alexandria database"}, "values": {"conductivity_W_per_m_K": 14, "conductivity_by_axis_W_per_m_K": {"a": 14, "b": 13, "c": 15}, "isotopically_pure_conductivity_W_per_m_K": 15, "conductivity_in_100_nm_grains_W_per_m_K": 10, "conductivity_by_axis_within_one_100_nm_grain_W_per_m_K": {"a": 9.7, "b": 9.6, "c": 11}, "frequency_below_which_heat_is_carried_in_100_nm_grains_cm-1": {"50%": 176, "90%": 382}, "percent_of_heat_by_the_lowest_three_branches_in_100_nm_grains": 62, "lattice_thermal_diffusivity_mm2_per_s": 4.7, "isochoric_heat_capacity_MJ_per_m3_K": 3.08, "heat_carriers": {"median_free_path_nm": 29, "median_speed_km_per_s": 5.2, "median_lifetime_ps": 4.7, "percent_of_heat_capacity_that_carries_half_the_heat": 1.3}, "frequency_below_which_heat_is_carried_cm-1": {"50%": 143, "90%": 359}, "percent_of_heat_by_frequency_cm-1": {"0 to 50": 7, "50 to 100": 24, "100 to 150": 23, "150 to 200": 17, "200 to 250": 8, "250 to 300": 5, "300 to 350": 6, "350 to 400": 6, "400 to 450": 3, "over 450": 2}, "percent_of_heat_by_branch": {"1": 14, "2": 38, "3": 21, "4": 3, "5": 3, "6": 1, "7 to 24": 20}, "modes_that_carry_the_most_heat": [{"branch": 2, "at": "q = (1/9, 0, 1/17)", "equivalent_wavevectors": 4, "frequency_cm-1": 51, "speed_km_per_s": 5.7, "lifetime_ps": 100, "percent_of_heat": 4.7}, {"branch": 2, "at": "q = (1/9, 1/5, 1/17)", "equivalent_wavevectors": 8, "frequency_cm-1": 68, "speed_km_per_s": 5.8, "lifetime_ps": 30, "percent_of_heat": 2.7}, {"branch": 2, "at": "q = (1/9, 0, 0)", "equivalent_wavevectors": 2, "frequency_cm-1": 35, "speed_km_per_s": 5.9, "lifetime_ps": 81, "percent_of_heat": 2.1}, {"branch": 2, "at": "q = (0, 1/5, 0)", "equivalent_wavevectors": 2, "frequency_cm-1": 45, "speed_km_per_s": 5.8, "lifetime_ps": 54, "percent_of_heat": 1.9}, {"branch": 3, "at": "q = (1/9, 0, 0)", "equivalent_wavevectors": 2, "frequency_cm-1": 56, "speed_km_per_s": 9.3, "lifetime_ps": 26, "percent_of_heat": 1.6}, {"branch": 2, "at": "q = (0, 0, 1/17)", "equivalent_wavevectors": 2, "frequency_cm-1": 37, "speed_km_per_s": 5.8, "lifetime_ps": 58, "percent_of_heat": 1.6}, {"branch": 1, "at": "q = (1/9, 0, 1/17)", "equivalent_wavevectors": 4, "frequency_cm-1": 51, "speed_km_per_s": 5.7, "lifetime_ps": 35, "percent_of_heat": 1.6}, {"branch": 1, "at": "q = (0, 1/5, 0)", "equivalent_wavevectors": 2, "frequency_cm-1": 44, "speed_km_per_s": 5.7, "lifetime_ps": 43, "percent_of_heat": 1.4}], "heat_capacity_weighted_anharmonic_linewidth_percent_of_frequency": 1.9, "cubic_forces_at_classical_thermal_displacements_percent_of_harmonic": 13, "four_phonon_percent_of_heat_carrying_phonons_scattering": 13, "tunnelling_percent_of_conductivity": 4}, "ground_state": {"method": "r²SCAN", "program": "dft", "energy_above_hull_meV_per_atom": 97, "magnetic_order": "none"}, "notes_on_the_results": {"notes": ["The conductivity would be 20% higher without four-phonon scattering, and 1% higher in the relaxation-time approximation.", "Our own correction for the longest sound waves, which phono3py's mesh samples poorly, gives 9% of the conductivity.", "The grains' walls are taken to scatter every phonon. The conductivity in grains includes 0.64 W/(m K) of tunnelling, which was calculated again with the walls' scattering added to the modes' widths. The values by axis within one grain include tunnelling.", "Tunnelling isn't calculated again for the mean values without four-phonon scattering and with one isotope of each element, but is held at 0.64 W/(m K).", "By the fitted force constants, the lowest optical mode at Γ is 208 cm⁻¹, with 66% of its kinetic energy on Mg (64% on Mg2) and 31% on Ca; and the lowest mode of the waves that double the cell, at q = (1/2, 1/2, 0), is 154 cm⁻¹, moving the atoms mostly along c, with 45% of its kinetic energy on Ca, 34% on Mg (34% on Mg2) and 21% on O (13% on O1). A mode can be low because its atoms are heavy, so these shares needn't show which atom is held most loosely.", "A separate calculation of its harmonic spectrum, by frozen waves, found no imaginary mode at its own wavevectors."]}, "run_times": {"this_property": ["Drawing of randomly displaced supercells: 1 s on 4 vCPUs (Intel Xeon).", "r²SCAN single point, 142 runs: from 5 s (24 atoms, 2×2×2 k-mesh) to 20 s (40 atoms, 12 k-points) on 4 vCPUs (AMD EPYC), summing to 27 min.", "r²SCAN single point, 2 runs (40 atoms, 18 k-points): 8 to 10 s each on 16 vCPUs (AMD EPYC).", "r²SCAN DFPT permittivity and Born charges with their ground state (8 atoms, 120 k-points, further k-points of its own for the field's response): 11 s on 4 vCPUs (AMD EPYC).", "phono3py and FourPhonon, phonon Boltzmann transport with three-phonon scattering and randomly sampled four-phonon processes, after a fit of force constants to given forces (8 atoms, 1,530 three-phonon q-points): 3.7 min on 16 vCPUs (AMD EPYC).", "Together these used 2.9 vCPU-hours."]}}